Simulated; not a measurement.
{"formula": "LaIr4B4", "space_group": "P4_2/n", "property": "Seebeck coefficient against doping and temperature", "of": {"carriers": "electrons"}, "method": {"name": "Boltzmann equation at a constant relaxation time, on r²SCAN's bands with spin–orbit coupling", "program": "The DFT code and BoltzTraP2 26.3.1", "known_error": "In our tests on six undoped semimetals at 300 K, it had the wrong sign in four, and missed the measured coefficients by 9 to 177 μV/K. In later tests with the DFT code on ScAs and WSi₂, whose bands overlap by over 1 eV, it had the right signs, and missed their small coefficients by up to 7 μV/K. Our only test on a doped crystal whose bands overlap by over 0.1 eV in r²SCAN was Cu₃SbSe₄, which is really a semiconductor, and there it missed measured coefficients by up to 340 μV/K."}, "notes": ["Each mass is that of one parabolic band with as many electrons and the same conductivity or Seebeck coefficient. Those are of the electrons alone, and count the undoped crystal's own among them.", "The values without an axis are for grains of all orientations side by side.", "While one sign of carrier conducts, the coefficient depends on how the relaxation time changes with energy, and not on its length. The second set of values has scattering in proportion to the density of states, which in doped crystals missed measurements by more, nearly always falling short, and sometimes had the wrong sign. Among undoped semimetals it had the measured sign in CoSi, NbP, NbAs, TaAs and ScAs, but on r²SCAN's bands not in Fe₂VAl.", "Doping only moves the Fermi level in the static crystal's bands, which is crude at 10²¹ per cm³. Phonon drag and polarons are left out, and whether the crystal can be so doped or so heated isn't calculated.", "The remaining notes are on the crystal's structure and ground state.", "A real form can lie above another if it is made at high pressure or temperature. DFT can also misrank two forms, as r²SCAN puts rutile above anatase, and hcp Co above bcc."], "caution": "Some of these results are doubtful; see the notes after them.", "values": {"net_doping_per_cm3": [1e+18, 1e+19, 1e+20, 1e+21], "seebeck_coefficient_microvolt_per_K": {"300 K": [4, 4, 5, 6], "600 K": [8, 8, 8, 8], "900 K": [13, 13, 13, 12]}, "seebeck_coefficient_with_scattering_by_density_of_states_microvolt_per_K": {"300 K": [7, 7, 6, 0], "600 K": [11, 11, 10, 7], "900 K": [6, 6, 6, 8]}, "seebeck_coefficient_by_axis_microvolt_per_K": {"a": {"300 K": [-31, -31, -30, -27], "600 K": [-49, -49, -49, -45], "900 K": [-55, -55, -55, -53]}, "c": {"300 K": [18, 18, 19, 24], "600 K": [31, 31, 31, 37], "900 K": [42, 42, 42, 47]}}, "conductivity_over_relaxation_time_1e18_per_ohm_m_s": {"300 K": [93, 93, 93, 88], "600 K": [91, 91, 91, 89], "900 K": [92, 92, 91, 89]}, "conductivity_over_relaxation_time_by_axis_1e18_per_ohm_m_s": {"a": {"300 K": [38, 38, 39, 46], "600 K": [39, 39, 40, 47], "900 K": [41, 41, 42, 47]}, "c": {"300 K": [200, 200, 200, 170], "600 K": [200, 200, 190, 170], "900 K": [190, 190, 190, 170]}}, "undoped_seebeck_coefficient_microvolt_per_K": {"300 K": 4, "600 K": 8, "900 K": 13}, "undoped_seebeck_coefficient_with_scattering_by_density_of_states_microvolt_per_K": {"300 K": 7, "600 K": 11, "900 K": 6}, "undoped_seebeck_coefficient_by_axis_microvolt_per_K": {"a": {"300 K": -31, "600 K": -49, "900 K": -55}, "c": {"300 K": 18, "600 K": 31, "900 K": 42}}, "undoped_conductivity_over_relaxation_time_1e18_per_ohm_m_s": {"300 K": 93, "600 K": 91, "900 K": 92}, "undoped_conductivity_over_relaxation_time_by_axis_1e18_per_ohm_m_s": {"a": {"300 K": 38, "600 K": 39, "900 K": 41}, "c": {"300 K": 200, "600 K": 200, "900 K": 190}}, "undoped_carriers_of_each_sign_per_cm3": {"300 K": 3.3e+21, "600 K": 3.4e+21, "900 K": 3.5e+21}, "fermi_level_above_the_conduction_band_bottom_eV": {"300 K": [0.66, 0.66, 0.66, 0.71], "600 K": [0.66, 0.66, 0.66, 0.71], "900 K": [0.66, 0.66, 0.66, 0.71]}, "conductivity_mass_in_electron_masses": {"300 K": [2.3, 2.3, 2.3, 2.3], "600 K": [2.2, 2.2, 2.2, 2.3], "900 K": [2.3, 2.3, 2.3, 2.3]}, "seebeck_mass_in_electron_masses": {"300 K": [0.58, 0.58, 0.59, 0.8], "600 K": [0.65, 0.65, 0.66, 0.73], "900 K": [0.71, 0.71, 0.71, 0.76]}, "overlap_of_these_bands_eV": 1.19}, "structure": {"origin_choice": 2, "cell": {"a": 7.717, "c": 3.96}, "sites": [["La", "2a", 0.25, 0.25, 0.25], ["Ir", "8g", 0.0909, 0.6408, 0.1438], ["B", "8g", 0.0296, 0.9082, 0.1445]], "relaxed_in": "r²SCAN", "starting_structure": "a measured one from the Crystallography Open Database"}, "ground_state": {"method": "r²SCAN", "program": "dft", "energy_above_hull_meV_per_atom": 10, "magnetic_order": "none"}, "notes_on_the_results": {"notes": ["The undoped crystal's own electrons and holes change the coefficient by 10 μV/K or more up to 10²¹ per cm³ at 300 K, up to 10²¹ at 600 K and up to 10²¹ at 900 K, and the second set's often at heavier doping and lower temperature too. Those values, of which some even have their sign reversed, hang on the overlap, and on giving electrons and holes the same relaxation time. r²SCAN can close a real gap. HSE06 gives these bands no gap.", "The bands have an overlap of 1.19 eV, against an overlap of 1.33 eV without spin–orbit coupling. A narrow gap or an overlap can change much with the method, and these results with it. r²SCAN puts empty f bands too low and filled ones too high, so these results would be unreliable if the narrow f bands of La lay near a band edge, which this calculation doesn't tell.", "Within 0.3 eV of their bottom, the conduction bands have minima at Z (one valley) and at R (2 valleys, 0.11 eV higher). Valleys with a barrier of under 15 meV between them count as one.", "BoltzTraP2 interpolated the bands from 705 k-points that symmetry leaves distinct, and misses further points in and around the overlap by about 1 meV.", "If the real crystal has a gap, even HSE06 may leave it too narrow or closed, since the structure was relaxed without one, which can move the bonds that set it.", "The undoped values hang on the overlap, and the coefficient above all on the assumption that electrons and holes have the same relaxation time.", "No doping that was calculated gives the coefficient the carriers' own sign, so they have no power factor.", "The remaining notes are on the crystal's structure and ground state.", "The crystal lies 10 meV per atom above another structure of this formula, one from our own calculations in space group P-1."]}, "run_times": {"this_property": ["r²SCAN+SOC single point with band energies, 6 runs (18 atoms, 216 k-points): from 32 s (bands at 30 k-points) to 74 s (bands at 130 k-points) on 16 vCPUs (AMD EPYC), summing to 6.2 min.", "BoltzTraP2, band interpolation and Boltzmann transport (18 atoms, 17 bands, 705 irreducible k-points): 22 s on 4 vCPUs (Intel Xeon).", "BoltzTraP2, band interpolation and search for valleys (18 atoms, 17 bands, 705 irreducible k-points): 12 s on 4 vCPUs (Intel Xeon).", "Together these used 1.7 vCPU-hours."]}}